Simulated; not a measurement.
{"what": "Modifying a surface, as before an etch: OH replaced by Cl, on hydroxylated monoclinic HfO₂(001), with 7.6 bridging OH per nm²", "coverage": "8 exchanges in the cell, which is 7.6 per nm², or 2 for each (1×1) cell of the unreconstructed face", "series": "The coverage changes, through 1, 2, 4, 6 and 8 in the cell.", "method": "Plane-wave PAW DFT in our DFT code, with a smooth cutoff centred on 570 eV, a Γ-centred 2×2 mesh, a dipole correction, and Gaussian smearing of 0.02 eV, extrapolated to zero. Slabs and gases were relaxed in r²SCAN+rVV10. RPBE, rev-vdW-DF2 and HSE06 are single points on the r²SCAN+rVV10 structures and lattice, and of those only rev-vdW-DF2 has dispersion. The cell keeps the untreated lattice, so a modified layer can be strained. Energies have no zero-point, thermal or spin–orbit terms, and none is a barrier. Each slab's energy had a search for lower electronic states, spin-polarised ones included (a lighter one in HSE06). Each gas is the lowest of a few shapes, in each functional's own lowest spin, which needn't be the measured ground state.", "starting_surface": "Hf₃₂H₁₆O₇₂, over 105.5 Å². The slab was cut from the bulk crystal, with 4 trilayers, of which the lowest is held. Water was split on it, at places that were sought with the learned potential PET-MAD and ranked in r²SCAN+rVV10. Its back has the same ending, which is held too.", "search": "Basin hopping with short anneals, on the learned potentials PET-MAD-XS and PET-MAD-S (1.6), which have no spin, tried 16,641 structures, with the added atoms on the surface, in its bonds and beneath it. From the lowest, 200 more were tried on another learned potential. The lowest structures on like materials and with other added elements were also tried here, first on a learned potential. The surface's own atoms could move, but none was added or lost beyond the exchange, which fixes only the net composition. A structure didn't count if a molecule had come off (but for a hydride that hydrogen bonds hold), if two like added atoms had bonded, if one lay among the held atoms, or if it stood over 6 Å above the starting top. DFT calculated 20 of them and relaxed 9, with PET-MAD-S choosing the optimiser's steps. The lowest in this cell needn't be the real surface's form, nor one that it can reach.", "known_errors": "This surface's values haven't been checked against measurements. On elemental metals, r²SCAN+rVV10 overbound 14 measured adatoms by a mean 12% of their bonds (0.41 eV), and RPBE erred by 5%. Against nine measured enthalpies of reactions among main-group gases, the bare electronic energies were off by a mean 2% (0.16 eV) in r²SCAN+rVV10, 8% in RPBE, 5% in rev-vdW-DF2 and 2% in HSE06. Against four of tungsten's fluorides, which also lack spin–orbit coupling, r²SCAN+rVV10 overbound by a mean 7% (0.9 eV). Removal energies haven't been checked against measurements, and aren't etch rates. They can jump by several eV between coverages, with how well the hole heals. Of about 1,600 whose remaining atoms another calculation also reached, a fifth were over 10% lower with the rest in its lowest known form. RPBE's removal energies can be far below the others'. In one test each on Si, TiN and HfO₂, relaxing the slabs in RPBE at its own volume raised them by 1, 5 and 19% (up to 0.65 eV), which closed under a fifth of that difference. A second search, twice as hard and from another seed, ended over 0.05 eV a cell above or below the first in 3 of 78 plain overlayers, and in 33 of 76 rebuilt layers. Those 33 differed by a median 3% of the mean reaction energy (0.04 eV), and four by over 10%. On the same structures and one k-point, VASP differed from our DFT code by a mean 0.7% in both 173 reaction energies (0.01 eV) and 100 removal energies (0.03 eV).", "lowest_structure_in_r²SCAN+rVV10": "The added atoms lie on the surface, and break none of its back bonds. New bonds among the surface's own atoms: 2 Hf–O.", "reaction_energies_eV (negative is downhill)": [{"reaction": "OH(surface) + HCl(g) → Cl(surface) + H₂O(g)", "mean_from_the_starting_surface": {"r²SCAN+rVV10": 0.14, "RPBE": 0.29, "rev-vdW-DF2": 0.15, "HSE06": 0.2}, "methods_on_its_sign": "they agree", "mean_from_6_to_8_in_the_cell": {"r²SCAN+rVV10": 0.31, "RPBE": 0.97, "rev-vdW-DF2": 0.39, "HSE06": 0.57}}, {"reaction": "OH(surface) + 1/2 Cl₂(g) → Cl(surface) + 1/2 O₂(g) + 1/2 H₂(g)", "mean_from_the_starting_surface": {"r²SCAN+rVV10": 1.66, "RPBE": 1.74, "rev-vdW-DF2": 1.71, "HSE06": 1.84}, "methods_on_its_sign": "they agree"}], "taking_off_an_atom": {"about": "The energy to take one atom of the surface into the gas, alone or with ligands from within 5 Å. PET-MAD-S ranked up to 12 unlike atoms that have enough within that reach, mostly with only their own and the nearest others, and DFT relaxed what the easiest of those left behind. That had no further search, so each value is an upper bound on its reaction's energy in this cell. A lone atom was taken from a modified site. Bonds and moves are net changes, since a like atom can drop into the hole. Only these products were tried.", "from_this_surface": [{"leaves_as": "HfCl₄(g)", "its_unpaired_electrons_in_r²SCAN+rVV10": 0, "energy_eV": {"r²SCAN+rVV10": 3.23, "RPBE": -1.36, "rev-vdW-DF2": 2.39, "HSE06": 1.16}, "methods_on_the_sign": "they disagree, though the two with dispersion agree", "bonds_cut": {"Hf–Cl": 6, "Hf–O": 4}, "net_bonds_gained_by_the_rest": {"Hf–O": -1}, "its_ligands": "It had 2 of its 4 ligands, and took 2 from other atoms.", "atoms_tried": 4, "largest_move_of_the_rest_Å": 2.2}]}, "the_modified_layer": {"about": "All in r²SCAN+rVV10, as means over each group. For the surface's own atoms, two numbers are the values before and after the modification. Bonds are judged by distance. A back bond joins two of the starting surface's atoms, other than H and terminal groups, and counts as broken once it's 25% longer or another atom has gone into it. ICOHP (more negative for a stronger covalent bond, and not a bond energy) and the bond order ICOBI come from our DFT code's own, still provisional projection, and compare only between bonds of the same elements. Bader's charges are left out where their basins are in doubt. Löwdin's depend on the projection, and show only trends.", "added_atoms": [{"atoms": "8 Cl, bonded to 2 Hf", "height_over_those_Å": 1.84, "Bader_charge_e": -0.68, "Löwdin_charge_e": -0.29, "Cl–Hf": {"length_Å": 2.618, "range_Å": [2.47, 2.88], "ICOHP_eV": -3.32, "ICOBI": 0.5}}], "lowest_and_highest_added_atom_over_the_starting_top_Å": [-0.31, -0.01], "mean_distance_to_the_nearest_like_added_atom_Å": {"Cl": 3.13}, "the_surface's_atoms": [{"atoms": "8 Hf, bonded to 2 Cl of the added atoms", "rise_Å": -0.2, "Bader_charge_e": [2.71, 2.64], "change_of_Löwdin_charge_e": -0.13, "back_bonds_an_atom": {"before": 6.5, "kept": 4.5, "lost_in_the_exchange": 2.0}, "kept_back_bonds": {"to": "O", "length_Å": [2.154, 2.086], "ICOHP_eV": [-4.33, -5.05], "ICOBI": [0.518, 0.622]}}], "broken_back_bonds_in_the_cell": 0}, "levels_eV": {"about": "The edges are the highest filled and lowest empty levels on the mesh, from the vacuum over the top face. The whole slab's are often states of its untreated back, so the upper half's take only levels with a third or more of their weight above about the starting slab's middle, and can jump by 1 eV or more as a level crosses that share. They are a thin slab's, which may be surface states, and aren't the bulk's ionisation energy or electron affinity.", "edges": {"r²SCAN+rVV10": {"before": {"whole_slab": [-7.09, -2.26], "upper_half": [-7.09, -2.26]}, "after": {"whole_slab": [-7.73, -3.38], "upper_half": [-7.73, -3.38]}}, "HSE06": {"before": {"whole_slab": [-7.82, -1.85], "upper_half": [-7.85, -1.85]}, "after": {"whole_slab": [-8.32, -2.98], "upper_half": [-8.32, -2.98]}}}, "rise_of_the_vacuum_level_over_the_held_atoms'_potential": {"r²SCAN+rVV10": 0.9, "RPBE": 0.92, "rev-vdW-DF2": 0.85, "HSE06": 0.86}}, "other_structures": {"others_that_r²SCAN+rVV10_relaxed_to_within_0.01_to_0.2_eV_a_cell": 3, "some_with_other_sites_or_bonds (which needn't be the next lowest)": [{"r²SCAN+rVV10_energy_above_this_one_eV_a_cell": 0.17, "added_atoms": "6 Cl bonded to 2 Hf; 2 Cl bonded to 1 Hf. Broken bonds of the surface's own: 4. New ones: 4."}]}, "structure": {"about": "Relaxed in r²SCAN+rVV10, in Cartesian Å, and without its 80 deepest atoms.", "cell": [[10.179, 0.0, 0.0], [0.0, 10.368, 0.0], [0.0, 0.0, 31.0]], "added": ["Cl 3.24 9.05 13.46", "Cl 8.36 9.04 13.46", "Cl 5.21 3.90 13.39", "Cl 0.12 3.90 13.39", "Cl 2.76 1.82 13.21", "Cl 7.85 1.81 13.21", "Cl 7.65 6.09 13.17", "Cl 2.56 6.09 13.17"], "others": ["O 5.87 9.70 11.83", "O 0.79 9.71 11.81", "Hf 4.12 0.18 11.70", "Hf 9.21 0.18 11.69", "Hf 4.34 5.32 11.55", "Hf 9.43 5.32 11.55", "Hf 6.87 8.05 11.42", "Hf 1.78 8.04 11.41", "O 5.12 7.12 11.26", "O 0.03 7.12 11.26", "Hf 1.67 2.86 11.20", "Hf 6.76 2.86 11.20", "O 5.11 1.82 11.07", "O 0.02 1.82 11.07", "O 6.10 4.72 10.84", "O 1.01 4.72 10.84", "O 3.42 3.86 10.43", "O 8.51 3.86 10.43", "O 3.36 9.14 10.42", "O 8.45 9.14 10.42", "O 2.80 1.24 10.24", "O 7.89 1.24 10.23", "O 2.95 6.44 10.23", "O 8.04 6.44 10.23"]}, "run_times": ["r²SCAN+rVV10 relaxation of the starting surface in our DFT code, with other functionals' single points (120 atoms): 681 s on 16 vCPUs (AMD EPYC).", "r²SCAN+rVV10 relaxations of a gas in our DFT code, with other functionals' single points, 6 runs (2 to 5 atoms): 29 to 800 s each on 8 vCPUs (AMD EPYC).", "relaxations with the treatment undone, on the learned potential PET-MAD-S (1.6): 225 s on 16 vCPUs (AMD EPYC).", "HSE06 single points in our DFT code, from r²SCAN+rVV10's states, 2 runs (112 to 120 atoms): 62 to 88 s each on one H200.", "basin hopping on the learned potentials PET-MAD-XS and PET-MAD-S (1.6), 2 runs (112 atoms): 2,229 to 2,596 s each on 16 vCPUs (AMD EPYC).", "random changes to structures, with no calculation: 10 s on 4 vCPUs (AMD EPYC).", "relaxations with a learned potential, and not DFT, 3 runs (112 atoms): 1 to 18 s each on one shared H100.", "r²SCAN+rVV10 relaxations of a coverage's candidates in our DFT code, with other functionals' single points (112 atoms): 3,134 s on 16 vCPUs (AMD EPYC).", "r²SCAN+rVV10 relaxations of the surfaces that products leave behind, in our DFT code, with other functionals' single points (107 atoms): 567 s on 16 vCPUs (AMD EPYC)."]}